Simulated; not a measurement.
{"material": "amorphous Tb₀.₇P₀.₃O₁.₁N₀.₄₇ on GaN", "family": "amorphous insulators on GaN and silicon carbide", "design": {"channel": "GaN", "host": "Tb", "guest": "P", "share": 0.3, "nitrogen": 0.3}, "what": "one periodic stack of amorphous Tb₀.₇P₀.₃O₁.₁N₀.₄₇ and GaN(0001), with two interfaces", "formula": "Ga120Tb30H18N143O52P13", "method": "Quenched from the melt with the learned potential PET-MAD, and partly relaxed in r²SCAN (our DFT code) with the channel's inner planes held. The barriers use this stack's line-up, HSE06 edges for the channel, and dielectric-dependent PBE0 edges for the vibrating glass. The channel is two mirrored halves, whose backs are capped with hydrogen and face each other across a gap.", "check_against_measurements": {"summary": "Barriers for holes were compared with 18 photoemission values from three groups, mostly of simple oxides on GaN. A change of insulator within one group's values was 0.63 eV off, against 1.03 eV for predicting no change, but among the metal oxides alone it was hardly better than predicting no change. Barriers for electrons failed the same check (1.6 eV off, no better than no change), and oxynitrides, the interface's own dipole and the other properties are unchecked.", "properties": {"barrier for holes": {"bar": "missed, with an error in a change of 0.63 eV, where 0.5 was allowed and predicting no change gives 1.03", "least_change_taken_as_resolved": "0.65 eV"}}, "failed": {"barrier for electrons": "an error in a change of 1.63 eV, against a bar of 0.50 and 1.60 for predicting no change"}}, "known_limit": "Against 12 measured cases on GaN and SiC, ten of this method's conduction edges were within about 0.8 eV, as often high as low. MgO's was about 3 eV too low, and that of an oxide of Al and Ti 1.5 eV too high. So a change in the barrier for electrons between insulators was no better than predicting none. Where our DFT code holds a lanthanide's 4f shell in the core, it uses pslibrary's PAW files with an added f projector. That projector was set by agreement with VASP, so a repeat in VASP isn't wholly independent.", "caveats": ["The learned potential treated Tb as Y. DFT has Tb with its 4f shell in the core, so the edges leave out any 4f levels.", "By our own rule, a cell is partly crystallised if its cations' strongest Bragg peak is over half a perfect crystal's. Glassy ones have 0.15 to 0.4 of it, and some lie between.", "The hybrid's gaps of these glasses can miss those of real films by about 2 eV either way. Silica's is 9.9 eV against a measured 8.9 (Afanas'ev and Stesmans, 2000), and MgO's barriers on GaN are 2.3 eV for holes and 0.1 for electrons, against a measured 1.2 and 2.8 (Supardan and colleagues, 2019)."], "quench_ps": 13.8, "partly_crystallised": false, "strongest_bragg_peak_of_the_cations": 0.191, "barriers_ev": {"electrons": 1.825, "holes": -0.18}, "r2scan_gap_at_one_k_point_ev": 1.239, "largest_force_left_ev_angstrom": 0.556, "structure_from_learned_potential": {"lattice_angstrom": [[9.567, 5.524, 0.0], [-9.567, 5.524, 0.0], [0.0, 0.0, 46.513]], "sites_fractional": [["Ga", 0.0071, 0.5042, 0.6025], ["Ga", 0.1684, 0.8371, 0.5953], ["Ga", 0.9993, 0.0026, 0.6045], ["Ga", 0.168, 0.3336, 0.6043], ["Ga", 0.3353, 0.6678, 0.5993], ["Ga", 0.3464, 0.1718, 0.6031], ["Ga", 0.5005, 0.501, 0.6035], ["Ga", 0.6677, 0.8346, 0.601], ["Ga", 0.4995, 0.0, 0.6019], ["Ga", 0.6737, 0.3409, 0.6054], ["Ga", 0.8383, 0.6693, 0.606], ["Ga", 0.8337, 0.1715, 0.6039], ["N", 0.1714, 0.6721, 0.5877], ["N", 0.3368, 0.0002, 0.5877], ["N", 0.1706, 0.166, 0.5905], ["N", 0.3333, 0.4997, 0.5891], ["N", 0.5027, 0.8365, 0.5879], ["N", 0.5091, 0.3407, 0.5891], ["N", 0.6702, 0.669, 0.5902], ["N", 0.8341, 0.0032, 0.5901], ["N", 0.665, 0.1692, 0.5906], ["N", 0.8393, 0.5048, 0.59], ["N", 0.0007, 0.8371, 0.59], ["N", 0.0021, 0.3328, 0.5893], ["Ga", 0.1666, 0.6656, 0.5457], ["Ga", 0.3353, 0.0017, 0.5458], ["Ga", 0.1673, 0.1667, 0.5482], ["Ga", 0.3333, 0.4984, 0.5471], ["Ga", 0.5008, 0.8343, 0.5463], ["Ga", 0.502, 0.3347, 0.5475], ["Ga", 0.667, 0.6661, 0.5478], ["Ga", 0.8339, 0.0012, 0.5475], ["Ga", 0.667, 0.1681, 0.5478], ["Ga", 0.8334, 0.5004, 0.548], ["Ga", 0.9975, 0.8335, 0.5469], ["Ga", 0.0006, 0.3328, 0.5475], ["N", 0.0, 0.5, 0.5336], ["N", 0.1667, 0.8333, 0.5336], ["N", 0.0, 0.0, 0.5336], ["N", 0.1667, 0.3333, 0.5336], ["N", 0.3333, 0.6667, 0.5336], ["N", 0.3333, 0.1667, 0.5336], ["N", 0.5, 0.5, 0.5336], ["N", 0.6667, 0.8333, 0.5336], ["N", 0.5, 0.0, 0.5336], ["N", 0.6667, 0.3333, 0.5336], ["N", 0.8333, 0.6667, 0.5336], ["N", 0.8333, 0.1667, 0.5336], ["Ga", 0.0, 0.5, 0.4915], ["Ga", 0.1667, 0.8333, 0.4915], ["Ga", 0.0, 0.0, 0.4915], ["Ga", 0.1667, 0.3333, 0.4915], ["Ga", 0.3333, 0.6667, 0.4915], ["Ga", 0.3333, 0.1667, 0.4915], ["Ga", 0.5, 0.5, 0.4915], ["Ga", 0.6667, 0.8333, 0.4915], ["Ga", 0.5, 0.0, 0.4915], ["Ga", 0.6667, 0.3333, 0.4915], ["Ga", 0.8333, 0.6667, 0.4915], ["Ga", 0.8333, 0.1667, 0.4915], ["N", 0.1667, 0.6667, 0.4778], ["N", 0.3333, 1.0, 0.4778], ["N", 0.1667, 0.1667, 0.4778], ["N", 0.3333, 0.5, 0.4778], ["N", 0.5, 0.8333, 0.4778], ["N", 0.5, 0.3333, 0.4778], ["N", 0.6667, 0.6667, 0.4778], ["N", 0.8333, 1.0, 0.4778], ["N", 0.6667, 0.1667, 0.4778], ["N", 0.8333, 0.5, 0.4778], ["N", 0.0, 0.8333, 0.4778], ["N", 1.0, 0.3333, 0.4778], ["Ga", 0.1667, 0.6667, 0.4357], ["Ga", 0.3333, 1.0, 0.4357], ["Ga", 0.1667, 0.1667, 0.4357], ["Ga", 0.3333, 0.5, 0.4357], ["Ga", 0.5, 0.8333, 0.4357], ["Ga", 0.5, 0.3333, 0.4357], ["Ga", 0.6667, 0.6667, 0.4357], ["Ga", 0.8333, 1.0, 0.4357], ["Ga", 0.6667, 0.1667, 0.4357], ["Ga", 0.8333, 0.5, 0.4357], ["Ga", 0.0, 0.8333, 0.4357], ["Ga", 1.0, 0.3333, 0.4357], ["N", 0.0, 0.5, 0.4219], ["N", 0.1667, 0.8333, 0.4219], ["N", 0.0, 0.0, 0.4219], ["N", 0.1667, 0.3333, 0.4219], ["N", 0.3333, 0.6667, 0.4219], ["N", 0.3333, 0.1667, 0.4219], ["N", 0.5, 0.5, 0.4219], ["N", 0.6667, 0.8333, 0.4219], ["N", 0.5, 0.0, 0.4219], ["N", 0.6667, 0.3333, 0.4219], ["N", 0.8333, 0.6667, 0.4219], ["N", 0.8333, 0.1667, 0.4219], ["Ga", 0.0, 0.5, 0.3799], ["Ga", 0.1667, 0.8333, 0.3799], ["Ga", 0.0, 0.0, 0.3799], ["Ga", 0.1667, 0.3333, 0.3799], ["Ga", 0.3333, 0.6667, 0.3799], ["Ga", 0.3333, 0.1667, 0.3799], ["Ga", 0.5, 0.5, 0.3799], ["Ga", 0.6667, 0.8333, 0.3799], ["Ga", 0.5, 0.0, 0.3799], ["Ga", 0.6667, 0.3333, 0.3799], ["Ga", 0.8333, 0.6667, 0.3799], ["Ga", 0.8333, 0.1667, 0.3799], ["N", 0.1667, 0.6667, 0.3661], ["N", 0.3333, 1.0, 0.3661], ["N", 0.1667, 0.1667, 0.3661], ["N", 0.3333, 0.5, 0.3661], ["N", 0.5, 0.8333, 0.3661], ["N", 0.5, 0.3333, 0.3661], ["N", 0.6667, 0.6667, 0.3661], ["N", 0.8333, 1.0, 0.3661], ["N", 0.6667, 0.1667, 0.3661], ["N", 0.8333, 0.5, 0.3661], ["N", 0.0, 0.8333, 0.3661], ["N", 1.0, 0.3333, 0.3661], ["H", 0.3333, 1.0, 0.3442], ["H", 0.1667, 0.1667, 0.3442], ["H", 0.3333, 0.5, 0.3442], ["H", 0.5, 0.8333, 0.3442], ["H", 0.6667, 0.6667, 0.3442], ["H", 0.6667, 0.1667, 0.3442], ["H", 0.8333, 0.5, 0.3442], ["H", 0.0, 0.8333, 0.3442], ["H", 1.0, 0.3333, 0.3442], ["Ga", 0.9954, 0.4992, 0.0042], ["Ga", 0.1596, 0.8293, 0.9995], ["Ga", 0.9976, 0.0049, 0.9996], ["Ga", 0.1717, 0.3314, 0.0036], ["Ga", 0.3257, 0.6606, 0.0004], ["Ga", 0.3306, 0.162, 0.9976], ["Ga", 0.4996, 0.4947, 0.9959], ["Ga", 0.6503, 0.8492, 0.997], ["Ga", 0.515, 0.9981, 0.0014], ["Ga", 0.6609, 0.3246, 0.9958], ["Ga", 0.8317, 0.6648, 0.0002], ["Ga", 0.8309, 0.1659, 0.0084], ["N", 0.1623, 0.6656, 0.0152], ["N", 0.3362, 0.9949, 0.0112], ["N", 0.1669, 0.1628, 0.015], ["N", 0.3373, 0.4996, 0.0133], ["N", 0.4861, 0.8209, 0.0171], ["N", 0.4976, 0.3301, 0.0123], ["N", 0.6649, 0.6746, 0.0086], ["N", 0.8278, 0.9965, 0.0144], ["N", 0.6673, 0.1689, 0.0165], ["N", 0.8245, 0.4959, 0.0136], ["N", 0.9957, 0.8351, 0.0129], ["N", 0.0016, 0.3332, 0.0145], ["Ga", 0.1681, 0.6682, 0.0565], ["Ga", 0.334, 0.9995, 0.0547], ["Ga", 0.1677, 0.1654, 0.0563], ["Ga", 0.336, 0.5016, 0.0556], ["Ga", 0.4987, 0.8318, 0.0572], ["Ga", 0.4996, 0.3328, 0.0543], ["Ga", 0.6654, 0.6679, 0.054], ["Ga", 0.8324, 0.997, 0.0566], ["Ga", 0.6648, 0.1675, 0.0575], ["Ga", 0.8302, 0.4985, 0.0558], ["Ga", 0.9998, 0.8335, 0.0556], ["Ga", 0.0015, 0.3344, 0.0575], ["N", 0.0, 0.5, 0.0696], ["N", 0.1667, 0.8333, 0.0696], ["N", 0.0, 0.0, 0.0696], ["N", 0.1667, 0.3333, 0.0696], ["N", 0.3333, 0.6667, 0.0696], ["N", 0.3333, 0.1667, 0.0696], ["N", 0.5, 0.5, 0.0696], ["N", 0.6667, 0.8333, 0.0696], ["N", 0.5, 0.0, 0.0696], ["N", 0.6667, 0.3333, 0.0696], ["N", 0.8333, 0.6667, 0.0696], ["N", 0.8333, 0.1667, 0.0696], ["Ga", 0.0, 0.5, 0.1117], ["Ga", 0.1667, 0.8333, 0.1117], ["Ga", 0.0, 0.0, 0.1117], ["Ga", 0.1667, 0.3333, 0.1117], ["Ga", 0.3333, 0.6667, 0.1117], ["Ga", 0.3333, 0.1667, 0.1117], ["Ga", 0.5, 0.5, 0.1117], ["Ga", 0.6667, 0.8333, 0.1117], ["Ga", 0.5, 0.0, 0.1117], ["Ga", 0.6667, 0.3333, 0.1117], ["Ga", 0.8333, 0.6667, 0.1117], ["Ga", 0.8333, 0.1667, 0.1117], ["N", 0.1667, 0.6667, 0.1254], ["N", 0.3333, 1.0, 0.1254], ["N", 0.1667, 0.1667, 0.1254], ["N", 0.3333, 0.5, 0.1254], ["N", 0.5, 0.8333, 0.1254], ["N", 0.5, 0.3333, 0.1254], ["N", 0.6667, 0.6667, 0.1254], ["N", 0.8333, 1.0, 0.1254], ["N", 0.6667, 0.1667, 0.1254], ["N", 0.8333, 0.5, 0.1254], ["N", 0.0, 0.8333, 0.1254], ["N", 1.0, 0.3333, 0.1254], ["Ga", 0.1667, 0.6667, 0.1675], ["Ga", 0.3333, 1.0, 0.1675], ["Ga", 0.1667, 0.1667, 0.1675], ["Ga", 0.3333, 0.5, 0.1675], ["Ga", 0.5, 0.8333, 0.1675], ["Ga", 0.5, 0.3333, 0.1675], ["Ga", 0.6667, 0.6667, 0.1675], ["Ga", 0.8333, 1.0, 0.1675], ["Ga", 0.6667, 0.1667, 0.1675], ["Ga", 0.8333, 0.5, 0.1675], ["Ga", 0.0, 0.8333, 0.1675], ["Ga", 1.0, 0.3333, 0.1675], ["N", 0.0, 0.5, 0.1813], ["N", 0.1667, 0.8333, 0.1813], ["N", 0.0, 0.0, 0.1813], ["N", 0.1667, 0.3333, 0.1813], ["N", 0.3333, 0.6667, 0.1813], ["N", 0.3333, 0.1667, 0.1813], ["N", 0.5, 0.5, 0.1813], ["N", 0.6667, 0.8333, 0.1813], ["N", 0.5, 0.0, 0.1813], ["N", 0.6667, 0.3333, 0.1813], ["N", 0.8333, 0.6667, 0.1813], ["N", 0.8333, 0.1667, 0.1813], ["Ga", 0.0, 0.5, 0.2234], ["Ga", 0.1667, 0.8333, 0.2234], ["Ga", 0.0, 0.0, 0.2234], ["Ga", 0.1667, 0.3333, 0.2234], ["Ga", 0.3333, 0.6667, 0.2234], ["Ga", 0.3333, 0.1667, 0.2234], ["Ga", 0.5, 0.5, 0.2234], ["Ga", 0.6667, 0.8333, 0.2234], ["Ga", 0.5, 0.0, 0.2234], ["Ga", 0.6667, 0.3333, 0.2234], ["Ga", 0.8333, 0.6667, 0.2234], ["Ga", 0.8333, 0.1667, 0.2234], ["N", 0.1667, 0.6667, 0.2371], ["N", 0.3333, 1.0, 0.2371], ["N", 0.1667, 0.1667, 0.2371], ["N", 0.3333, 0.5, 0.2371], ["N", 0.5, 0.8333, 0.2371], ["N", 0.5, 0.3333, 0.2371], ["N", 0.6667, 0.6667, 0.2371], ["N", 0.8333, 1.0, 0.2371], ["N", 0.6667, 0.1667, 0.2371], ["N", 0.8333, 0.5, 0.2371], ["N", 0.0, 0.8333, 0.2371], ["N", 1.0, 0.3333, 0.2371], ["H", 0.3333, 1.0, 0.259], ["H", 0.1667, 0.1667, 0.259], ["H", 0.3333, 0.5, 0.259], ["H", 0.5, 0.8333, 0.259], ["H", 0.6667, 0.6667, 0.259], ["H", 0.6667, 0.1667, 0.259], ["H", 0.8333, 0.5, 0.259], ["H", 0.0, 0.8333, 0.259], ["H", 1.0, 0.3333, 0.259], ["O", 0.8573, 0.8346, 0.9102], ["Tb", 0.2018, 0.1454, 0.6602], ["Tb", 0.2621, 0.4931, 0.851], ["Tb", 0.0068, 0.1695, 0.8737], ["Tb", 0.5119, 0.4072, 0.7339], ["O", 0.4835, 0.9531, 0.6442], ["N", 0.726, 0.381, 0.8534], ["O", 0.813, 0.9083, 0.8611], ["Tb", 0.7242, 0.1343, 0.9379], ["N", 0.5297, 0.5907, 0.704], ["O", 0.5192, 0.7833, 0.7386], ["Tb", 0.4037, 0.918, 0.7248], ["O", 0.9586, 0.2562, 0.9424], ["N", 0.5936, 0.9499, 0.9675], ["Tb", 0.078, 0.6264, 0.7839], ["P", 0.4388, 0.9991, 0.8917], ["Tb", 0.4232, 0.6588, 0.7807], ["N", 0.9392, 0.5075, 0.7149], ["O", 0.5953, 0.2691, 0.7617], ["Tb", 0.6575, 0.1523, 0.8525], ["O", 0.3929, 0.0209, 0.7696], ["O", 0.0074, 0.5214, 0.9643], ["O", 0.8096, 0.0346, 0.9036], ["O", 0.87, 0.2048, 0.842], ["N", 0.6334, 0.5547, 0.7696], ["P", 0.5756, 0.7523, 0.7083], ["O", 0.6192, 0.3641, 0.7012], ["O", 0.1811, 0.331, 0.9631], ["N", 0.6119, 0.7664, 0.8994], ["O", 0.6407, 0.85, 0.6427], ["N", 0.409, 0.8372, 0.9014], ["Tb", 0.9641, 0.8293, 0.8472], ["N", 0.0968, 0.5248, 0.8287], ["Tb", 0.6831, 0.4286, 0.804], ["N", 0.3251, 0.4615, 0.8035], ["N", 0.4751, 0.7917, 0.6872], ["O", 0.8997, 0.191, 0.759], ["O", 0.585, 0.4977, 0.8434], ["Tb", 0.4857, 0.2512, 0.9298], ["O", 0.5745, 0.171, 0.8089], ["Tb", 0.3653, 0.8676, 0.9466], ["O", 0.5213, 0.4842, 0.9566], ["Tb", 0.54, 0.1776, 0.6706], ["P", 0.771, 0.8875, 0.8929], ["P", 0.2531, 0.3001, 0.809], ["N", 0.1602, 0.9302, 0.8231], ["N", 0.3782, 0.1538, 0.6412], ["O", 0.4741, 0.2946, 0.878], ["Tb", 0.0899, 0.2907, 0.7323], ["N", 0.1464, 0.5185, 0.7504], ["N", 0.1285, 0.7998, 0.9577], ["Tb", 0.1604, 0.4872, 0.9302], ["Tb", 0.9806, 0.3113, 0.8036], ["O", 0.9876, 0.0091, 0.6448], ["O", 0.672, 0.7925, 0.789], ["O", 0.6775, 0.5032, 0.8957], ["P", 0.0593, 0.1969, 0.9472], ["O", 0.3087, 0.7501, 0.7955], ["O", 0.3548, 0.583, 0.8995], ["O", 0.1885, 0.7233, 0.7132], ["O", 0.4353, 0.726, 0.8555], ["Tb", 0.7778, 0.2811, 0.7353], ["Tb", 0.1213, 0.9841, 0.9255], ["P", 0.7462, 0.7059, 0.7802], ["Tb", 0.0333, 0.8123, 0.721], ["O", 0.0508, 0.7122, 0.863], ["N", 0.7374, 0.8674, 0.7068], ["O", 0.8548, 0.8092, 0.7576], ["O", 0.1898, 0.3284, 0.6436], ["O", 0.4974, 0.5042, 0.6432], ["N", 0.9997, 0.0481, 0.9605], ["Tb", 0.3322, 0.4999, 0.6717], ["Tb", 0.6785, 0.6313, 0.9291], ["O", 0.0797, 0.0551, 0.7323], ["O", 0.3283, 0.1998, 0.7477], ["N", 0.2624, 0.2747, 0.7026], ["N", 0.4189, 0.0019, 0.8577], ["O", 0.8214, 0.1798, 0.6435], ["O", 0.1097, 0.8165, 0.7602], ["Tb", 0.9251, 0.385, 0.6685], ["O", 0.8304, 0.6901, 0.8058], ["O", 0.0911, 0.0159, 0.8777], ["N", 0.1794, 0.2622, 0.8405], ["O", 0.3061, 0.1359, 0.9588], ["P", 0.2385, 0.1366, 0.7201], ["N", 0.2554, 0.0173, 0.7039], ["Tb", 0.1895, 0.0238, 0.7812], ["O", 0.0184, 0.6063, 0.9175], ["P", 0.6152, 0.4202, 0.8669], ["O", 0.1486, 0.483, 0.6968], ["O", 0.8665, 0.4191, 0.7852], ["O", 0.6294, 0.0599, 0.7668], ["P", 0.4583, 0.7339, 0.8886], ["O", 0.3475, 0.2306, 0.8076], ["P", 0.1035, 0.561, 0.72], ["Tb", 0.8345, 0.0297, 0.6713], ["O", 0.3041, 0.6562, 0.9604], ["N", 0.595, 0.1208, 0.9004], ["O", 0.0817, 0.4003, 0.8861], ["P", 0.5438, 0.1254, 0.7776], ["O", 0.7047, 0.3614, 0.6458], ["N", 0.33, 0.0158, 0.9118], ["O", 0.8613, 0.6398, 0.9567], ["O", 0.5919, 0.093, 0.7091], ["P", 0.0056, 0.6467, 0.9485], ["Tb", 0.2555, 0.7982, 0.8386], ["Tb", 0.6721, 0.5358, 0.6685], ["O", 0.1319, 0.2165, 0.7858], ["P", 0.4948, 0.8237, 0.6538], ["O", 0.9124, 0.215, 0.701], ["Tb", 0.2858, 0.1158, 0.8532], ["Tb", 0.764, 0.9593, 0.7522], ["N", 0.6509, 0.2692, 0.958], ["Tb", 0.9607, 0.4941, 0.8675], ["O", 0.0603, 0.5224, 0.6394], ["O", 0.8437, 0.6803, 0.6448], ["O", 0.375, 0.6891, 0.6395], ["O", 0.1276, 0.2022, 0.9177]]}, "structure_after_r2scan": {"lattice_angstrom": [[9.567, 5.524, 0.0], [-9.567, 5.524, 0.0], [0.0, 0.0, 46.513]], "sites_fractional": [["Ga", 0.0037, 0.5015, 0.6028], ["Ga", 0.1677, 0.8347, 0.5963], ["Ga", 0.9999, 0.0003, 0.6036], ["Ga", 0.1683, 0.3341, 0.6044], ["Ga", 0.3351, 0.6669, 0.5993], ["Ga", 0.3475, 0.1684, 0.6035], ["Ga", 0.5004, 0.4993, 0.6044], ["Ga", 0.6668, 0.8333, 0.6012], ["Ga", 0.4985, 0.9993, 0.6042], ["Ga", 0.67, 0.3352, 0.6073], ["Ga", 0.8354, 0.6663, 0.6063], ["Ga", 0.8335, 0.1691, 0.6034], ["N", 0.1698, 0.6691, 0.588], ["N", 0.3367, 0.9965, 0.5878], ["N", 0.1717, 0.1659, 0.5905], ["N", 0.3346, 0.4996, 0.589], ["N", 0.5024, 0.8371, 0.5883], ["N", 0.509, 0.3391, 0.5896], ["N", 0.6685, 0.6677, 0.5901], ["N", 0.8338, 0.0009, 0.5896], ["N", 0.6635, 0.1663, 0.5909], ["N", 0.8349, 0.5005, 0.5903], ["N", 0.9996, 0.8334, 0.5898], ["N", 0.0019, 0.332, 0.5891], ["Ga", 0.1664, 0.6655, 0.5461], ["Ga", 0.3355, 0.0012, 0.5463], ["Ga", 0.1677, 0.1671, 0.5484], ["Ga", 0.3336, 0.4984, 0.5473], ["Ga", 0.5009, 0.8351, 0.5468], ["Ga", 0.5024, 0.3349, 0.5481], ["Ga", 0.6667, 0.6659, 0.5481], ["Ga", 0.8335, 0.0008, 0.5475], ["Ga", 0.666, 0.1677, 0.5484], ["Ga", 0.8322, 0.4994, 0.5486], ["Ga", 0.9976, 0.8329, 0.5471], ["Ga", 0.0006, 0.3329, 0.5477], ["N", 0.0, 0.5, 0.5336], ["N", 0.1667, 0.8333, 0.5336], ["N", 0.0, 0.0, 0.5336], ["N", 0.1667, 0.3333, 0.5336], ["N", 0.3333, 0.6667, 0.5336], ["N", 0.3333, 0.1667, 0.5336], ["N", 0.5, 0.5, 0.5336], ["N", 0.6667, 0.8333, 0.5336], ["N", 0.5, 0.0, 0.5336], ["N", 0.6667, 0.3333, 0.5336], ["N", 0.8333, 0.6667, 0.5336], ["N", 0.8333, 0.1667, 0.5336], ["Ga", 0.0, 0.5, 0.4915], ["Ga", 0.1667, 0.8333, 0.4915], ["Ga", 0.0, 0.0, 0.4915], ["Ga", 0.1667, 0.3333, 0.4915], ["Ga", 0.3333, 0.6667, 0.4915], ["Ga", 0.3333, 0.1667, 0.4915], ["Ga", 0.5, 0.5, 0.4915], ["Ga", 0.6667, 0.8333, 0.4915], ["Ga", 0.5, 0.0, 0.4915], ["Ga", 0.6667, 0.3333, 0.4915], ["Ga", 0.8333, 0.6667, 0.4915], ["Ga", 0.8333, 0.1667, 0.4915], ["N", 0.1667, 0.6667, 0.4778], ["N", 0.3333, 1.0, 0.4778], ["N", 0.1667, 0.1667, 0.4778], ["N", 0.3333, 0.5, 0.4778], ["N", 0.5, 0.8333, 0.4778], ["N", 0.5, 0.3333, 0.4778], ["N", 0.6667, 0.6667, 0.4778], ["N", 0.8333, 1.0, 0.4778], ["N", 0.6667, 0.1667, 0.4778], ["N", 0.8333, 0.5, 0.4778], ["N", 0.0, 0.8333, 0.4778], ["N", 1.0, 0.3333, 0.4778], ["Ga", 0.1667, 0.6667, 0.4357], ["Ga", 0.3333, 1.0, 0.4357], ["Ga", 0.1667, 0.1667, 0.4357], ["Ga", 0.3333, 0.5, 0.4357], ["Ga", 0.5, 0.8333, 0.4357], ["Ga", 0.5, 0.3333, 0.4357], ["Ga", 0.6667, 0.6667, 0.4357], ["Ga", 0.8333, 1.0, 0.4357], ["Ga", 0.6667, 0.1667, 0.4357], ["Ga", 0.8333, 0.5, 0.4357], ["Ga", 0.0, 0.8333, 0.4357], ["Ga", 1.0, 0.3333, 0.4357], ["N", 0.0, 0.5, 0.4219], ["N", 0.1667, 0.8333, 0.4219], ["N", 0.0, 0.0, 0.4219], ["N", 0.1667, 0.3333, 0.4219], ["N", 0.3333, 0.6667, 0.4219], ["N", 0.3333, 0.1667, 0.4219], ["N", 0.5, 0.5, 0.4219], ["N", 0.6667, 0.8333, 0.4219], ["N", 0.5, 0.0, 0.4219], ["N", 0.6667, 0.3333, 0.4219], ["N", 0.8333, 0.6667, 0.4219], ["N", 0.8333, 0.1667, 0.4219], ["Ga", 0.0, 0.5, 0.3799], ["Ga", 0.1667, 0.8333, 0.3799], ["Ga", 0.0, 0.0, 0.3799], ["Ga", 0.1667, 0.3333, 0.3799], ["Ga", 0.3333, 0.6667, 0.3799], ["Ga", 0.3333, 0.1667, 0.3799], ["Ga", 0.5, 0.5, 0.3799], ["Ga", 0.6667, 0.8333, 0.3799], ["Ga", 0.5, 0.0, 0.3799], ["Ga", 0.6667, 0.3333, 0.3799], ["Ga", 0.8333, 0.6667, 0.3799], ["Ga", 0.8333, 0.1667, 0.3799], ["N", 0.1667, 0.6667, 0.3661], ["N", 0.3333, 1.0, 0.3661], ["N", 0.1667, 0.1667, 0.3661], ["N", 0.3333, 0.5, 0.3661], ["N", 0.5, 0.8333, 0.3661], ["N", 0.5, 0.3333, 0.3661], ["N", 0.6667, 0.6667, 0.3661], ["N", 0.8333, 1.0, 0.3661], ["N", 0.6667, 0.1667, 0.3661], ["N", 0.8333, 0.5, 0.3661], ["N", 0.0, 0.8333, 0.3661], ["N", 1.0, 0.3333, 0.3661], ["H", 0.3333, 1.0, 0.3442], ["H", 0.1667, 0.1667, 0.3442], ["H", 0.3333, 0.5, 0.3442], ["H", 0.5, 0.8333, 0.3442], ["H", 0.6667, 0.6667, 0.3442], ["H", 0.6667, 0.1667, 0.3442], ["H", 0.8333, 0.5, 0.3442], ["H", 0.0, 0.8333, 0.3442], ["H", 1.0, 0.3333, 0.3442], ["Ga", 0.9964, 0.5001, 0.0035], ["Ga", 0.1605, 0.8304, 0.999], ["Ga", 0.9997, 0.008, 0.999], ["Ga", 0.1726, 0.3325, 0.0031], ["Ga", 0.3277, 0.6635, 0.9999], ["Ga", 0.3332, 0.1628, 0.9973], ["Ga", 0.5002, 0.4952, 0.9961], ["Ga", 0.6536, 0.8509, 0.9972], ["Ga", 0.5172, 0.999, 0.002], ["Ga", 0.662, 0.3252, 0.9958], ["Ga", 0.8338, 0.6662, 0.9999], ["Ga", 0.8288, 0.1648, 0.0067], ["N", 0.1631, 0.6665, 0.015], ["N", 0.3373, 0.9947, 0.0114], ["N", 0.1695, 0.1649, 0.0147], ["N", 0.3376, 0.5012, 0.0131], ["N", 0.4883, 0.8216, 0.0171], ["N", 0.4988, 0.331, 0.0125], ["N", 0.6667, 0.6751, 0.0088], ["N", 0.8302, 0.9982, 0.0145], ["N", 0.6679, 0.1702, 0.0169], ["N", 0.8266, 0.4977, 0.0135], ["N", 0.9973, 0.8373, 0.0127], ["N", 0.0012, 0.333, 0.0138], ["Ga", 0.168, 0.6682, 0.0562], ["Ga", 0.334, 0.9994, 0.0545], ["Ga", 0.1679, 0.1657, 0.056], ["Ga", 0.336, 0.5019, 0.0553], ["Ga", 0.4986, 0.8316, 0.0571], ["Ga", 0.4996, 0.3327, 0.0543], ["Ga", 0.6658, 0.6682, 0.0538], ["Ga", 0.8327, 0.9976, 0.0564], ["Ga", 0.6653, 0.1678, 0.0575], ["Ga", 0.8304, 0.4987, 0.0555], ["Ga", 0.9998, 0.8339, 0.0552], ["Ga", 0.0011, 0.3341, 0.0569], ["N", 0.0, 0.5, 0.0696], ["N", 0.1667, 0.8333, 0.0696], ["N", 0.0, 0.0, 0.0696], ["N", 0.1667, 0.3333, 0.0696], ["N", 0.3333, 0.6667, 0.0696], ["N", 0.3333, 0.1667, 0.0696], ["N", 0.5, 0.5, 0.0696], ["N", 0.6667, 0.8333, 0.0696], ["N", 0.5, 0.0, 0.0696], ["N", 0.6667, 0.3333, 0.0696], ["N", 0.8333, 0.6667, 0.0696], ["N", 0.8333, 0.1667, 0.0696], ["Ga", 0.0, 0.5, 0.1117], ["Ga", 0.1667, 0.8333, 0.1117], ["Ga", 0.0, 0.0, 0.1117], ["Ga", 0.1667, 0.3333, 0.1117], ["Ga", 0.3333, 0.6667, 0.1117], ["Ga", 0.3333, 0.1667, 0.1117], ["Ga", 0.5, 0.5, 0.1117], ["Ga", 0.6667, 0.8333, 0.1117], ["Ga", 0.5, 0.0, 0.1117], ["Ga", 0.6667, 0.3333, 0.1117], ["Ga", 0.8333, 0.6667, 0.1117], ["Ga", 0.8333, 0.1667, 0.1117], ["N", 0.1667, 0.6667, 0.1254], ["N", 0.3333, 1.0, 0.1254], ["N", 0.1667, 0.1667, 0.1254], ["N", 0.3333, 0.5, 0.1254], ["N", 0.5, 0.8333, 0.1254], ["N", 0.5, 0.3333, 0.1254], ["N", 0.6667, 0.6667, 0.1254], ["N", 0.8333, 1.0, 0.1254], ["N", 0.6667, 0.1667, 0.1254], ["N", 0.8333, 0.5, 0.1254], ["N", 0.0, 0.8333, 0.1254], ["N", 1.0, 0.3333, 0.1254], ["Ga", 0.1667, 0.6667, 0.1675], ["Ga", 0.3333, 1.0, 0.1675], ["Ga", 0.1667, 0.1667, 0.1675], ["Ga", 0.3333, 0.5, 0.1675], ["Ga", 0.5, 0.8333, 0.1675], ["Ga", 0.5, 0.3333, 0.1675], ["Ga", 0.6667, 0.6667, 0.1675], ["Ga", 0.8333, 1.0, 0.1675], ["Ga", 0.6667, 0.1667, 0.1675], ["Ga", 0.8333, 0.5, 0.1675], ["Ga", 0.0, 0.8333, 0.1675], ["Ga", 1.0, 0.3333, 0.1675], ["N", 0.0, 0.5, 0.1813], ["N", 0.1667, 0.8333, 0.1813], ["N", 0.0, 0.0, 0.1813], ["N", 0.1667, 0.3333, 0.1813], ["N", 0.3333, 0.6667, 0.1813], ["N", 0.3333, 0.1667, 0.1813], ["N", 0.5, 0.5, 0.1813], ["N", 0.6667, 0.8333, 0.1813], ["N", 0.5, 0.0, 0.1813], ["N", 0.6667, 0.3333, 0.1813], ["N", 0.8333, 0.6667, 0.1813], ["N", 0.8333, 0.1667, 0.1813], ["Ga", 0.0, 0.5, 0.2234], ["Ga", 0.1667, 0.8333, 0.2234], ["Ga", 0.0, 0.0, 0.2234], ["Ga", 0.1667, 0.3333, 0.2234], ["Ga", 0.3333, 0.6667, 0.2234], ["Ga", 0.3333, 0.1667, 0.2234], ["Ga", 0.5, 0.5, 0.2234], ["Ga", 0.6667, 0.8333, 0.2234], ["Ga", 0.5, 0.0, 0.2234], ["Ga", 0.6667, 0.3333, 0.2234], ["Ga", 0.8333, 0.6667, 0.2234], ["Ga", 0.8333, 0.1667, 0.2234], ["N", 0.1667, 0.6667, 0.2371], ["N", 0.3333, 1.0, 0.2371], ["N", 0.1667, 0.1667, 0.2371], ["N", 0.3333, 0.5, 0.2371], ["N", 0.5, 0.8333, 0.2371], ["N", 0.5, 0.3333, 0.2371], ["N", 0.6667, 0.6667, 0.2371], ["N", 0.8333, 1.0, 0.2371], ["N", 0.6667, 0.1667, 0.2371], ["N", 0.8333, 0.5, 0.2371], ["N", 0.0, 0.8333, 0.2371], ["N", 1.0, 0.3333, 0.2371], ["H", 0.3333, 1.0, 0.259], ["H", 0.1667, 0.1667, 0.259], ["H", 0.3333, 0.5, 0.259], ["H", 0.5, 0.8333, 0.259], ["H", 0.6667, 0.6667, 0.259], ["H", 0.6667, 0.1667, 0.259], ["H", 0.8333, 0.5, 0.259], ["H", 0.0, 0.8333, 0.259], ["H", 1.0, 0.3333, 0.259], ["O", 0.8657, 0.8405, 0.9079], ["Tb", 0.204, 0.1485, 0.659], ["Tb", 0.2747, 0.5071, 0.8498], ["Tb", 0.0186, 0.184, 0.8723], ["Tb", 0.5099, 0.4022, 0.7357], ["O", 0.4872, 0.9466, 0.6469], ["N", 0.7414, 0.4037, 0.8563], ["O", 0.8157, 0.9109, 0.8589], ["Tb", 0.7313, 0.1384, 0.9374], ["N", 0.5409, 0.5804, 0.7058], ["O", 0.5229, 0.7701, 0.7399], ["Tb", 0.3834, 0.8834, 0.7417], ["O", 0.9684, 0.2655, 0.94], ["N", 0.6052, 0.9592, 0.9686], ["Tb", 0.0835, 0.6425, 0.7827], ["P", 0.4387, 0.0019, 0.8907], ["Tb", 0.4915, 0.6917, 0.7868], ["N", 0.9411, 0.5392, 0.7085], ["O", 0.6046, 0.2736, 0.7645], ["Tb", 0.6712, 0.1721, 0.8553], ["O", 0.3972, 0.0381, 0.7793], ["O", 0.0112, 0.5257, 0.9637], ["O", 0.8195, 0.0426, 0.9015], ["O", 0.8819, 0.2251, 0.8427], ["N", 0.6393, 0.5688, 0.7712], ["P", 0.5791, 0.74, 0.7089], ["O", 0.6253, 0.3497, 0.7058], ["O", 0.1856, 0.3366, 0.9627], ["N", 0.6205, 0.7776, 0.8988], ["O", 0.6418, 0.8454, 0.6424], ["N", 0.4128, 0.8432, 0.9013], ["Tb", 0.9729, 0.8359, 0.8457], ["N", 0.1154, 0.5457, 0.8266], ["Tb", 0.686, 0.4425, 0.806], ["N", 0.3533, 0.4845, 0.8033], ["N", 0.4706, 0.7562, 0.6863], ["O", 0.8958, 0.2083, 0.7611], ["O", 0.6055, 0.528, 0.8472], ["Tb", 0.4935, 0.2588, 0.9288], ["O", 0.5979, 0.197, 0.8125], ["Tb", 0.3705, 0.8852, 0.9464], ["O", 0.5216, 0.4854, 0.9571], ["Tb", 0.5081, 0.141, 0.6785], ["P", 0.7794, 0.8946, 0.8908], ["P", 0.2674, 0.3211, 0.8063], ["N", 0.1649, 0.9372, 0.8207], ["N", 0.3775, 0.1412, 0.6412], ["O", 0.4814, 0.3007, 0.8753], ["Tb", 0.0847, 0.2926, 0.7315], ["N", 0.089, 0.4975, 0.7481], ["N", 0.1308, 0.8032, 0.9575], ["Tb", 0.1707, 0.4979, 0.9296], ["Tb", 0.9927, 0.3237, 0.8034], ["O", 0.991, 0.004, 0.6432], ["O", 0.7428, 0.8336, 0.7818], ["O", 0.6641, 0.4961, 0.9004], ["P", 0.0652, 0.2031, 0.9463], ["O", 0.3345, 0.7601, 0.7877], ["O", 0.3658, 0.5935, 0.8986], ["O", 0.2041, 0.7201, 0.7124], ["O", 0.4502, 0.7413, 0.8545], ["Tb", 0.8159, 0.3492, 0.741], ["Tb", 0.1198, 0.9858, 0.9229], ["P", 0.7803, 0.7142, 0.775], ["Tb", 0.0459, 0.8081, 0.7157], ["O", 0.0733, 0.7313, 0.8623], ["N", 0.7364, 0.8637, 0.7062], ["O", 0.885, 0.7715, 0.7498], ["O", 0.1886, 0.3339, 0.6433], ["O", 0.4995, 0.4978, 0.6439], ["N", 0.0009, 0.0545, 0.9601], ["Tb", 0.3368, 0.5008, 0.6733], ["Tb", 0.6779, 0.6438, 0.9303], ["O", 0.0818, 0.0672, 0.7335], ["O", 0.3381, 0.1798, 0.7433], ["N", 0.2655, 0.2852, 0.7033], ["N", 0.4284, 0.0096, 0.8566], ["O", 0.8238, 0.1717, 0.6425], ["O", 0.1573, 0.8437, 0.7553], ["Tb", 0.9064, 0.3711, 0.6679], ["O", 0.8595, 0.6974, 0.8021], ["O", 0.0988, 0.0279, 0.8751], ["N", 0.1794, 0.2749, 0.8364], ["O", 0.314, 0.1324, 0.9587], ["P", 0.2323, 0.138, 0.718], ["N", 0.234, 0.0228, 0.6976], ["Tb", 0.1911, 0.037, 0.7786], ["O", 0.019, 0.6128, 0.9171], ["P", 0.6242, 0.4351, 0.869], ["O", 0.1356, 0.4736, 0.6959], ["O", 0.87, 0.4402, 0.7861], ["O", 0.6164, 0.0448, 0.7733], ["P", 0.4671, 0.7447, 0.8879], ["O", 0.356, 0.2453, 0.8053], ["P", 0.0947, 0.5624, 0.7165], ["Tb", 0.837, 0.0201, 0.6701], ["O", 0.3146, 0.6701, 0.96], ["N", 0.5921, 0.1239, 0.902], ["O", 0.0973, 0.4141, 0.8851], ["P", 0.5531, 0.1354, 0.7823], ["O", 0.695, 0.3459, 0.6475], ["N", 0.3276, 0.0187, 0.9098], ["O", 0.8637, 0.6441, 0.9567], ["O", 0.5443, 0.0363, 0.7144], ["P", 0.0075, 0.6506, 0.9482], ["Tb", 0.2701, 0.8141, 0.834], ["Tb", 0.6736, 0.522, 0.6701], ["O", 0.1538, 0.2497, 0.7815], ["P", 0.4947, 0.8125, 0.6547], ["O", 0.8967, 0.1972, 0.7027], ["Tb", 0.2944, 0.1252, 0.8504], ["Tb", 0.7568, 0.991, 0.746], ["N", 0.6554, 0.2696, 0.9584], ["Tb", 0.9788, 0.5117, 0.8664], ["O", 0.0432, 0.5179, 0.64], ["O", 0.8354, 0.6748, 0.6447], ["O", 0.3724, 0.6854, 0.6388], ["O", 0.136, 0.2061, 0.9173]]}, "definitions": "The barrier for holes is the channel's valence edge less the insulator's, and that for electrons is the insulator's conduction edge less the channel's. By our own rule, the glass's valence edge passes over one filled level for every 20 anions, which in oxides usually puts it 0.2 to 0.7 eV under the highest, and with nitrogen can put it further. Its conduction edge passes over up to as many empty levels that are spread over fewer than ten atoms.", "run_times": ["r²SCAN and HSE06 on the channel's crystal in our DFT code (4 atoms): 11 s on 16 vCPUs (Intel Xeon).", "melt, quench and vibrations of the glass with PET-MAD, 6 runs (103 atoms): 899 to 2,210 s each on 4 vCPUs (AMD EPYC, Intel Xeon).", "r²SCAN relaxation of the glass in our DFT code, 6 runs (103 atoms): 156 to 499 s each on 16 vCPUs (AMD EPYC, Intel Xeon).", "levels of the glass in our DFT code, once with HSE06 and twice with dielectric-dependent PBE0, 6 runs (103 atoms): 194 to 266 s each on 16 vCPUs (AMD EPYC).", "melt and quench of the insulator on the channel with PET-MAD, 10 runs (286 atoms): 1,397 to 1,764 s each on 16 vCPUs (AMD EPYC).", "r²SCAN relaxation of the stack in our DFT code, 10 runs (376 atoms): 423 to 1,496 s each on 16 vCPUs (AMD EPYC, Intel Xeon)."]}